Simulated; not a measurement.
{"formula": "Hf2Rh5Al", "space_group": "Pbam", "property": "electric field gradients and quadrupole couplings", "method": {"name": "r²SCAN", "program": "dft", "known_error": "In our tests on 74 crystals, 83 quadrupole couplings of various elements lay typically 10% from the measured ones, and within 25% four times in five, though small ones can be far off."}, "notes": ["The gradients are for atoms at rest. Vzz is the tensor's principal value of largest size. A coupling is the size of eQVzz/h, for the isotope's tabulated quadrupole moment Q (Stone, IAEA, INDC(NDS)-0833, 2021). A site's number counts its element's sites in the structure's order.", "Spin–orbit coupling is left out, which can move the gradients at and beside Hf. In our tests it moved some heavy elements' by next to nothing, and Bi's in Bi₂Se₃ by over half."], "caution": "Some of these results are doubtful; see the notes after them.", "values": {"sites": {"Hf": {"Vzz_1e21_V_per_m2": 2.71, "asymmetry": 0.46, "isotope": "177Hf", "quadrupole_coupling_size_MHz": 221, "highest_NQR_line_MHz": 46.3}, "Rh1": {"Vzz_1e21_V_per_m2": -6.59, "asymmetry": 0.24}, "Rh2": {"Vzz_1e21_V_per_m2": -6.33, "asymmetry": 0.14}, "Rh3": {"Vzz_1e21_V_per_m2": -7.21, "asymmetry": 0.34}, "Al": {"Vzz_1e21_V_per_m2": 1.44, "asymmetry": 0.71, "Vzz_axis": "at 81° to its shortest bond (to Rh)", "isotope": "27Al", "quadrupole_coupling_size_MHz": 5.11, "highest_NQR_line_MHz": 1.42}}}, "structure": {"cell": {"a": 5.481, "b": 10.814, "c": 4.069}, "sites": [["Hf", "4g", 0.1802, 0.1394, 0], ["Rh", "2b", 0, 0, 0.5], ["Rh", "4g", 0.1864, 0.3923, 0], ["Rh", "4h", 0.0704, 0.7449, 0.5], ["Al", "2d", 0, 0.5, 0.5]], "relaxed_in": "r²SCAN", "starting_structure": "a guess, made by putting other elements into another crystal's structure, and relaxing or resizing it with learned potentials"}, "ground_state": {"method": "r²SCAN", "program": "dft", "energy_above_hull_meV_per_atom": 0, "magnetic_order": "none"}, "notes_on_the_results": {"notes": ["By Löwdin's projections, Al's p orbital along the axis of Vzz holds 0.77 electrons, and the two across it 0.81 each on average. These counts move charge from anions to cations, so they compare only between sites with like neighbours, and to about 0.03 electron. In our tests an imbalance of under 0.2 electron followed the gradient poorly.", "At Hf, Rh1, Rh2 and Rh3, a coarser mesh of k-points may change the gradient by up to a quarter, or by 0.04 × 10²¹ V/m² where it is small."]}, "run_times": {"this_property": ["r²SCAN single point with electric field gradients, 2 runs (16 atoms): 27 s (378 k-points) and 36 s (780 k-points) on 16 vCPUs (Intel Xeon).", "r²SCAN single point (16 atoms, 378 k-points): 35 s on 16 vCPUs (Intel Xeon).", "Together these used 26 vCPU-minutes."]}}